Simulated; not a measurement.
{"formula": "Ga2SbP", "space_group": "I-42d", "property": "surface energy and band edges", "of": {"face": "(1 1 0)", "termination": "Ga, with SbP at 0.15 Å beneath it as cut"}, "method": {"name": "r²SCAN on a slab, with HSE06 for the band edges that are marked so", "program": "dft", "known_error": "In our tests on ten faces, ionisation energies were on average 0.4 eV off in HSE06 and 0.8 in r²SCAN, and up to 1.1 and 1.7 too low (MgO), and seven faces' affinities 0.3 and 0.4 eV off on average, and up to 0.9 and 1.2; the surface energy is untested."}, "notes": ["The band edges are the crystal's own, and leave out the face's states in the gap.", "The cut breaks 4.2 Ga–P (2.38 Å) and 4.2 Ga–Sb (2.63 Å) bonds per nm², for the two new faces together.", "The slab is bare and stoichiometric. A learned potential (PET-OMat) chose its cut and starting positions, from which r²SCAN relaxed it, with its middle held. A reconstruction may have been missed.", "The remaining notes are on the crystal's structure and ground state.", "The gap in r²SCAN is typically 20 to 30% too narrow, by our tests.", "With spin–orbit coupling a gap in r²SCAN is usually too narrow, so it needn't be nearer the real one than the gap without."], "structure": {"cell": {"a": 5.795, "c": 11.494}, "sites": [["Ga", "8d", 0.2872, 0.25, 0.125], ["Sb", "4a", 0, 0, 0], ["P", "4b", 0, 0, 0.5]], "relaxed_in": "r²SCAN", "starting_structure": "a calculated one from the Alexandria database", "slab": {"atoms": 40, "thickness_A": 20.5, "surface_cell": {"a": 7.06, "b": 7.06, "gamma": 109.0}}}, "values": {"surface_energy_J_per_m2": 0.68, "ionisation_energy_eV": 4.97, "electron_affinity_eV": 3.74, "ionisation_energy_hse06_eV": 5.15, "electron_affinity_hse06_eV": 3.55, "gap_at_face_eV": 0.95, "empty_surface_states_below_conduction_bottom_eV": 0.28, "tensile_surface_stress_averaged_over_directions_N_per_m": 0.4, "outer_atoms_move_out_from_slab_middle_A": {"Ga": -0.53}}, "ground_state": {"method": "r²SCAN", "program": "dft", "energy_above_hull_meV_per_atom": 37, "magnetic_order": "none"}, "notes_on_the_results": {"notes": ["The values leave out spin–orbit coupling, which takes the crystal's gap from 1.23 to 1.13 eV, and can move both band edges."]}, "run_times": {"this_property": ["The learned potential PET-OMat, first guess at the structure, which DFT may not use (8 atoms): 10 s on 4 vCPUs (AMD EPYC).", "The learned potential PET-OMat, screening and relaxations of candidate slabs, 4 runs (at most 128 atoms): from 47 s (1 face) to 3.3 min (13 faces) on 16 vCPUs, summing to 6.1 min.", "r²SCAN relaxation in a fixed cell, 11 runs (cell with vacuum): from 18 s (32 atoms, 9 k-points, 4 steps) to 1.8 min (48 atoms, 6 k-points, 15 steps) on 16 vCPUs (AMD EPYC), summing to 10 min.", "r²SCAN single point, 11 runs: from 6 s (8 atoms, 54 k-points) to 2.4 min (8 atoms, 1,040 k-points) on 4 vCPUs (AMD EPYC), summing to 6.3 min.", "r²SCAN single point, 16 runs: from 16 s (48 atoms, 3 k-points, cell with vacuum) to 4.4 min (64 atoms, 50 k-points, cell with vacuum) on 16 vCPUs (AMD EPYC), summing to 16 min.", "r²SCAN single point with band energies, 4 runs (cell with vacuum): from 55 s (32 atoms, 25 k-points, bands at 28 k-points) to 2.2 min (64 atoms, 15 k-points, bands at 18 k-points) on 16 vCPUs (AMD EPYC), summing to 6.4 min.", "r²SCAN single point with band energies, 2 runs (8 atoms, bands at 1 k-point): 8 s (32 k-points) and 10 s (75 k-points) on 4 vCPUs (AMD EPYC).", "HSE06 single point with band energies (8 atoms, 75 k-points, bands at 3 k-points): 33 s on 16 vCPUs (AMD EPYC).", "HSE06 single point, 4 runs (cell with vacuum): from 5.2 min (24 atoms, 9 k-points) to 13 min (48 atoms, 3 k-points) on 16 vCPUs (AMD EPYC), summing to 35 min.", "HSE06 single point, unfinished (48 atoms, 6 k-points, cell with vacuum): 5.0 h on 16 vCPUs (AMD EPYC).", "Together these used 100 vCPU-hours.", "These runs were for 5 cuts of its faces together."]}}